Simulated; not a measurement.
{"material": "amorphous C₄₂B₃₀N₂₂H₆ at 3.094 g/cm³", "family": "covalent amorphous films", "design": {"base": "C", "second": "H", "second_percent": 6, "third": "B", "third_percent": 30, "fourth": "N", "fourth_percent": 22, "packing": 93}, "nominal_atomic_percent": {"B": 30.0, "C": 42.0, "H": 6.0, "N": 22.0}, "method": "One cell of this glass, which learned potentials quenched from the melt and DFT then relaxed. One cell's values scatter about the glass's. Springs hindered gas molecules from forming while it was hot, and where there is Si they also hinder any O from bonding to C or H. The density is an input. So fast a quench leaves far more dangling bonds than a real film has, and the composition may really crystallise or unmix. VASP then calculated the cells in r²SCAN+rVV10 at one k-point, without spin. A cell counts as relaxed if no force is over 0.15 eV/Å. A learned potential proposes how the ions follow a strain or a field, and directions in which it slides are pinned. That can leave one cell's modulus a fifth too high. The moduli are Voigt's averages, an upper bound. Neighbours are counted within 0.4 Å of the sum of their covalent radii but not across four-membered rings, and their means are over the atoms other than hydrogen. The mean bond length averages each kind of bond's median, and leaves out bonds to hydrogen. The formation energy is from the elements' crystals and molecules, whose runs had their own cutoff and k-meshes, with no correction. The electrons' responses are plain r²SCAN's. The spectrum is of independent electrons on a finer mesh, with the empty bands raised by HSE06's shift. The index is at 633 nm, from ε∞ in a finite field, with that spectrum's dispersion. A defect's absorption can pull a cell's index below √ε∞.", "check_against_measurements": {"summary": "Against measurements on deposited films, at their measured densities, this method's mean error, and its root-mean-square error in a change, were: Young's modulus 15% high and 31% (9 cases, and 4 with no value); index 31% high and 76% (10 cases, and 7 with no value); dielectric constant κ 4% low and 23% (13 cases, and 1 with no value). Over amorphous materials of all sorts, they were 1% high and 2% for 50 bond lengths, and 1% high and 13% for 53 coordination numbers. The index did no better than predicting no change. No formation energy or thermal conductivity was compared.", "properties": {"Young's modulus": {"bar": "missed, with an error in a change of 31%, against a bar of 22% and 143% for predicting no change", "least_change_taken_as_resolved": "37%"}, "dielectric constant κ": {"bar": "missed, with an error in a change of 23%, against a bar of 15% and 40% for predicting no change", "least_change_taken_as_resolved": "27%"}, "mean bond length": {"bar": "missed, with an error in a change of 2.7% among films, against a bar of 2% and 22% for predicting no change", "least_change_taken_as_resolved": "4%"}, "mean coordination number": {"bar": "missed, with an error in a change of 13% (15% among films), against a bar of 10% and 69% for predicting no change", "least_change_taken_as_resolved": "17%"}}, "failed": {"refractive index": "an error in a change of 76%, against a bar of 3.5% and 18% for predicting no change"}}, "atoms_in_the_cell": {"B": 31, "C": 44, "H": 6, "N": 23}, "density_g_per_cm3": 3.094, "youngs_modulus_gpa": 573.445, "mean_coordination": 3.776, "mean_bond_length_angstrom": 1.532, "formation_energy_ev_per_atom": 0.043, "pressure_gpa": 24.606, "bulk_modulus_gpa": 360.698, "shear_modulus_gpa": 232.158, "failures": [], "structure_from_the_learned_potential": {"cubic_cell_side_angstrom": 8.616, "positions_angstrom": {"B": [[0.114, 3.164, 5.648], [4.878, 1.943, 2.151], [3.321, 7.562, 3.832], [6.173, 4.995, 7.966], [5.284, 8.064, 1.396], [7.176, 0.995, 1.982], [6.928, 3.383, 1.316], [0.453, 8.54, 1.507], [4.566, 0.264, 7.97], [5.786, 1.117, 6.211], [0.536, 2.257, 0.846], [2.481, 3.506, 8.185], [2.58, 6.372, 6.281], [6.732, 7.603, 7.839], [6.87, 6.306, 2.24], [5.295, 0.657, 3.767], [2.998, 0.616, 5.857], [7.8, 5.786, 6.424], [4.516, 7.727, 5.625], [2.008, 0.347, 8.346], [4.567, 3.569, 0.548], [0.427, 5.359, 3.123], [0.321, 1.254, 3.897], [7.89, 7.365, 3.042], [8.448, 3.988, 7.96], [5.152, 5.338, 5.172], [1.261, 2.445, 6.804], [1.999, 3.541, 5.555], [2.541, 5.209, 3.971], [6.772, 2.602, 4.608], [4.699, 5.589, 1.672]], "C": [[2.882, 3.841, 3.33], [2.039, 5.099, 1.269], [0.187, 6.444, 7.388], [1.073, 2.931, 2.214], [3.28, 1.89, 4.837], [7.941, 4.116, 6.554], [3.449, 0.655, 0.372], [2.254, 2.757, 4.198], [2.375, 5.086, 8.386], [1.888, 0.995, 6.909], [6.475, 3.79, 6.75], [5.204, 4.426, 2.643], [3.509, 1.743, 1.36], [2.875, 1.247, 2.666], [4.253, 4.067, 3.668], [0.15, 3.716, 3.179], [3.725, 8.175, 1.303], [1.605, 1.896, 3.188], [0.689, 7.166, 0.894], [8.255, 2.704, 4.22], [3.604, 3.076, 5.794], [1.917, 7.341, 0.009], [7.527, 6.19, 4.939], [1.641, 6.282, 7.58], [7.885, 0.927, 7.201], [3.171, 6.966, 0.734], [7.542, 2.035, 0.877], [0.487, 0.971, 6.411], [4.572, 3.895, 5.037], [6.487, 5.212, 4.502], [7.606, 4.227, 2.47], [5.067, 6.381, 6.298], [8.22, 7.173, 8.366], [6.504, 4.897, 3.129], [3.682, 2.981, 7.228], [6.04, 2.355, 7.301], [6.042, 3.883, 5.323], [7.376, 4.567, 0.279], [7.187, 1.761, 8.117], [3.72, 5.766, 8.278], [3.14, 5.977, 1.827], [0.73, 5.791, 1.596], [2.295, 3.764, 1.932], [7.96, 5.291, 1.43]], "H": [[1.063, 5.467, 5.272], [7.381, 8.368, 5.77], [5.456, 7.183, 3.724], [0.907, 8.19, 5.049], [6.998, 7.15, 4.966], [1.962, 8.077, 2.385]], "N": [[8.577, 6.428, 3.949], [4.814, 5.019, 0.211], [5.67, 8.297, 8.592], [0.96, 3.059, 8.173], [0.345, 0.412, 5.118], [6.091, 1.383, 4.776], [3.865, 6.085, 6.973], [4.048, 1.558, 3.58], [4.471, 0.374, 6.495], [1.01, 0.884, 0.725], [4.771, 2.724, 7.924], [6.314, 6.273, 7.125], [2.93, 6.302, 3.219], [8.194, 0.187, 2.725], [5.804, 0.754, 2.313], [2.932, 7.66, 5.326], [3.138, 3.101, 0.939], [6.927, 0.082, 6.623], [2.887, 8.448, 2.596], [4.866, 7.896, 4.152], [5.594, 6.732, 1.842], [5.438, 3.271, 1.733], [2.031, 5.161, 5.351]]}}, "structure_relaxed_by_dft": {"cubic_cell_side_angstrom": 8.616, "positions_angstrom": {"B": [[0.126, 3.132, 5.646], [4.878, 1.926, 2.137], [3.316, 7.568, 3.844], [6.144, 5.008, 7.925], [5.264, 8.111, 1.396], [7.18, 0.976, 1.989], [6.875, 3.351, 1.291], [0.426, 8.508, 1.514], [4.544, 0.277, 7.963], [5.788, 1.13, 6.201], [0.551, 2.235, 0.817], [2.495, 3.519, 8.19], [2.563, 6.347, 6.288], [6.719, 7.591, 7.86], [6.686, 6.442, 2.503], [5.295, 0.667, 3.779], [3.003, 0.622, 5.851], [7.771, 5.822, 6.424], [4.495, 7.74, 5.646], [1.957, 0.325, 8.33], [4.568, 3.577, 0.544], [0.526, 5.397, 3.192], [0.33, 1.255, 3.887], [7.891, 7.393, 3.089], [8.476, 4.004, 7.952], [5.204, 5.352, 5.147], [1.289, 2.441, 6.82], [2.02, 3.558, 5.56], [2.505, 5.205, 3.965], [6.77, 2.615, 4.599], [4.696, 5.585, 1.661]], "C": [[2.888, 3.826, 3.331], [2.072, 5.091, 1.291], [0.169, 6.459, 7.383], [1.073, 2.919, 2.217], [3.288, 1.895, 4.827], [7.96, 4.118, 6.56], [3.421, 0.657, 0.368], [2.246, 2.753, 4.204], [2.378, 5.082, 8.392], [1.91, 1.016, 6.913], [6.464, 3.812, 6.733], [5.221, 4.428, 2.616], [3.504, 1.746, 1.35], [2.878, 1.256, 2.667], [4.274, 4.015, 3.637], [0.161, 3.722, 3.184], [3.702, 8.177, 1.308], [1.604, 1.886, 3.185], [0.652, 7.129, 0.913], [8.243, 2.681, 4.208], [3.601, 3.108, 5.793], [1.89, 7.327, 0.01], [7.538, 6.204, 4.928], [1.621, 6.263, 7.579], [7.891, 0.918, 7.202], [3.171, 6.958, 0.718], [7.494, 2.013, 0.874], [0.46, 1.033, 6.386], [4.577, 3.901, 5.007], [6.526, 5.206, 4.462], [7.654, 4.177, 2.409], [5.059, 6.382, 6.269], [8.196, 7.15, 8.386], [6.551, 4.968, 3.044], [3.704, 2.992, 7.232], [6.059, 2.388, 7.277], [6.073, 3.89, 5.29], [7.308, 4.569, 0.274], [7.158, 1.768, 8.121], [3.704, 5.804, 8.288], [3.155, 5.965, 1.834], [0.73, 5.749, 1.614], [2.299, 3.756, 1.93], [8.141, 4.998, 1.322]], "H": [[1.034, 5.463, 5.32], [7.423, 8.361, 5.784], [5.453, 7.213, 3.799], [0.946, 8.203, 5.085], [6.992, 7.154, 4.97], [1.935, 8.103, 2.398]], "N": [[0.016, 6.465, 3.977], [4.819, 5.031, 0.207], [5.653, 8.31, 8.589], [0.975, 3.071, 8.172], [0.349, 0.409, 5.112], [6.091, 1.393, 4.78], [3.845, 6.027, 6.946], [4.045, 1.577, 3.591], [4.464, 0.396, 6.503], [0.979, 0.868, 0.68], [4.786, 2.721, 7.917], [6.312, 6.282, 7.112], [2.951, 6.289, 3.238], [8.212, 0.19, 2.707], [5.805, 0.746, 2.314], [2.908, 7.663, 5.34], [3.14, 3.103, 0.935], [6.948, 0.073, 6.641], [2.874, 8.452, 2.593], [4.833, 7.92, 4.171], [5.572, 6.769, 1.839], [5.429, 3.262, 1.731], [1.993, 5.133, 5.347]]}}, "run_times": ["melt and quenches on learned NEPs in LAMMPS, and an anneal on PET-MAD-S 1.6, 6 runs (103 to 107 atoms): 5,211 to 6,112 s each on 4 vCPUs (AMD EPYC).", "r²SCAN+rVV10 relaxation in VASP, 5 runs (103 to 107 atoms): 278 to 801 s each on 16 vCPUs (AMD EPYC, Intel Xeon).", "r²SCAN response to a field in VASP, 3 runs (103 to 107 atoms): 838 to 1,158 s each on 16 vCPUs (AMD EPYC).", "r²SCAN+rVV10 force constants in VASP, 2 runs (104 to 107 atoms): 399 to 921 s each on 16 vCPUs (AMD EPYC, Intel Xeon).", "r²SCAN+rVV10 elastic constants in VASP, 4 runs (104 to 107 atoms): 512 to 762 s each on 16 vCPUs (AMD EPYC, Intel Xeon).", "HSE06 levels in VASP, 3 runs (103 to 107 atoms): 47 to 80 s each on 16 vCPUs (AMD EPYC, Intel Xeon).", "r²SCAN optical spectrum in VASP, 3 runs (103 to 107 atoms): 146 to 262 s each on 16 vCPUs (AMD EPYC).", "r²SCAN+rVV10 force constants in VASP, with no result: 448 s on 16 vCPUs (AMD EPYC).", "r²SCAN+rVV10 elastic constants in VASP, with no result: 646 s on 16 vCPUs (AMD EPYC)."]}